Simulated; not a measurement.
{"formula": "CaAuInGa", "space_group": "Amm2", "property": "relaxed structure and formation energy", "method": {"name": "r²SCAN", "program": "our DFT code", "known_error": "On alloys and other crystals with few anions or none in our tests, it missed measured formation enthalpies by 0.05 eV per atom and volumes by 1.5% on average. Its competing phases and elements may have used any of our builds. Put on one zero, their energies agreed within 0.13 meV per atom in nine of ten, but about one magnetic run in fifty ended in another state."}, "notes": ["A learned potential took the relaxation's first steps, and DFT finished it. No distortion of lower symmetry was looked for, except any that an order of spins or orbitals brings, so the crystal may be unstable against one.", "The values with spin–orbit coupling rest on a further run, with no atom moved. All the others leave it out. In our tests on six compounds, our DFT code and VASP differed by 0.01 eV per atom on average in the coupling's effect on the formation energy.", "The hull is built from a list of measured and predicted phases of these elements, in the same method. Most of those were relaxed by a learned potential and then loosely by DFT, which in a few left the potential's cell as it was.", "In our tests the cohesive energies of 22 transition metals missed by 0.4 eV per atom on average, and a compound carries its elements' errors in proportion.", "The states at the Fermi level are averaged over about 0.1 eV.", "A label such as Ca1 counts that element's sites, in the structure's order.", "The formation energy is relative to fcc Ca, fcc Au, tetragonal In and α-Ga."], "structure": {"cell": {"a": 7.182, "b": 4.542, "c": 10.597}, "sites": [["Ca", "2a", 0, 0, 0], ["Ca", "2b", 0.5, 0, 0.1634], ["Au", "2a", 0, 0, 0.2804], ["Au", "2b", 0.5, 0, 0.8661], ["In", "4c", 0.2974, 0, 0.4545], ["Ga", "4c", 0.1914, 0, 0.7171]], "relaxed_in": "r²SCAN", "before_relaxation": {"source": "a calculated one from the Open Quantum Materials Database", "space_group": "Amm2", "cell": {"a": 7.309, "b": 4.561, "c": 10.716}, "sites": [["Ca", "2a", 0, 0, 0], ["Ca", "2b", 0.5, 0, 0.1583], ["Au", "2a", 0, 0, 0.2796], ["Au", "2b", 0.5, 0, 0.8612], ["In", "4c", 0.297, 0, 0.4514], ["Ga", "4c", 0.1925, 0, 0.7157]]}}, "values": {"formation_energy_eV_per_atom": -0.612, "energy_above_hull_meV_per_atom": 27, "cohesive_energy_eV_per_atom": 3.3, "band_gap_eV": 0.0, "states_at_fermi_level_per_eV_per_atom": 0.26, "unenhanced_sommerfeld_coefficient_mJ_per_K2_per_mol_of_atoms": 0.62, "density_g_per_cm3": 8.1, "volume_Å3_per_atom": 21.6, "magnetic_order": "none", "formation_energy_with_spin_orbit_eV_per_atom": -0.628, "band_gap_with_spin_orbit_eV": 0.0, "states_at_fermi_level_with_spin_orbit_per_eV_per_atom": 0.27, "dimensions_of_bonding": 3, "is_polar": true, "nearest_neighbours_Å": {"Au–Ga": 2.72, "Au–In": 2.82, "Ca–Au": 2.97}, "neighbours": {"Ca1": "3 Au (1 at 2.97 and 2 at 3.25 Å), 4 In at 3.15 Å and 6 Ga (2 at 3.30 and 4 at 3.51 Å)", "Ca2": "3 Au (2 at 3.13 and 1 at 3.15 Å), 4 Ga at 3.22 Å and 6 In (2 at 3.41 and 4 at 3.49 Å)", "Au1": "4 Ga at 2.74 Å, 2 In at 2.82 Å and 3 Ca (1 at 2.97 and 2 at 3.25 Å)", "Au2": "2 Ga at 2.72 Å, 4 In at 2.86 Å and 3 Ca (2 at 3.13 and 1 at 3.15 Å)", "In": "3 Au (1 at 2.82 and 2 at 2.86 Å), 1 Ga at 2.89 Å, 1 In at 2.91 Å and 5 Ca (2 at 3.15, 1 at 3.41 and 2 at 3.49 Å) [2 more Ga at 3.47 Å]", "Ga": "3 Au (1 at 2.72 and 2 at 2.74 Å), 1 Ga at 2.75 Å, 1 In at 2.89 Å and 5 Ca (2 at 3.22, 1 at 3.30 and 2 at 3.51 Å) [2 more In at 3.47 Å]"}, "shortest_distances_of_other_pairs_Å": {"Ca–Ca": 3.99}, "lowest_mixture_of_other_formulas": [{"formula": "CaAuIn2", "space_group": "Cmcm", "share_of_atoms": 0.5, "formation_energy_eV_per_atom": -0.638, "structure_is_from": "the Materials Project"}, {"formula": "CaAuGa3", "space_group": "Cmcm", "share_of_atoms": 0.312, "formation_energy_eV_per_atom": -0.56, "structure_is_by_analogy": true}, {"formula": "CaAuGa", "space_group": "Imm2", "share_of_atoms": 0.188, "formation_energy_eV_per_atom": -0.776, "structure_is_by_analogy": true}], "energy_above_that_mixture_meV_per_atom": 27}, "notes_on_the_results": {"notes": ["Another structure of this formula, one from OQMD in space group C2/m, lies 26 meV per atom below the crystal. That structure has a formation energy of −0.638 eV per atom and 21.6 Å³ per atom, and is listed with 8 atoms in its primitive cell. On its own mesh of k-points, that structure's gap is zero in r²SCAN.", "The CaAuGa in the mixture lies 7 meV per atom below a measured form, which is in space group Pnma (COD 1510615).", "No moments survive from a start with parallel spins."]}, "run_times": {"relaxation_and_ground_state": ["The learned potential PET-MAD, first guess at the structure, which DFT may not use (8 atoms): 17 s on 4 vCPUs (AMD EPYC).", "Our DFT code, r²SCAN single point, 4 runs (8 atoms): from 16 s (192 k-points, light settings) to 45 s (540 k-points) on 4 vCPUs (Intel Xeon), summing to 1.9 min.", "Our DFT code, r²SCAN relaxation, 2 runs (8 atoms): 15 s (240 k-points, 5 steps) and 19 s (540 k-points, 4 steps) on 16 vCPUs (Intel Xeon).", "Our DFT code, r²SCAN single point with band energies (8 atoms, 300 k-points, bands at 244 k-points): 37 s on 16 vCPUs (Intel Xeon).", "Our DFT code, r²SCAN single point with density of states (8 atoms, 108 k-points, 864-point k-mesh for the density of states): 39 s on 4 vCPUs (Intel Xeon).", "Our DFT code, r²SCAN+SOC single point with density of states (8 atoms, 108 k-points, 864-point k-mesh for the density of states): 54 s on 16 vCPUs (Intel Xeon).", "Together these used 45 vCPU-minutes."]}}